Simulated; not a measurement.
{"material": "SrHf₀.₅Sn₀.₅O₃/K₀.₅Ag₀.₅NbO₃ on K₀.₅Ag₀.₅NbO₃(001)", "family": "junctions of perovskite oxides", "design": {"substrate": "K0.5Ag0.5NbO3", "face": "001", "first": "SrHf0.5Sn0.5O3", "second": "K0.5Ag0.5NbO3"}, "junction": "SrHf₀.₅Sn₀.₅O₃/K₀.₅Ag₀.₅NbO₃ on K₀.₅Ag₀.₅NbO₃(001)", "structure": "perovskite", "substrate": "K₀.₅Ag₀.₅NbO₃", "face": "(001)", "method": {"program": "dft", "version": "0.2.0 for most permittivities and relaxations of superlattices", "settings": "PAW at 520 eV. Each layer is relaxed in r²SCAN as a strained bulk crystal. Its band edges are those of a dielectric-dependent hybrid, which is PBE0 with its share of exact exchange set once to the inverse of the layer's electronic permittivity in r²SCAN. r²SCAN adds the shifts from a finer k-mesh and from spin–orbit coupling. The potentials at the atoms of an r²SCAN superlattice line up the two layers, whose middles are held while the interfaces relax, and the barriers are the mean of its two interfaces'."}, "check_against_measurements": {"summary": "The barrier for holes was compared with five measured junctions (Schafranek et al., 2011; Treske et al., 2015; Baniecki et al., 2017; Kim et al., 2019; Hoffmann et al., 2026), which are too few for a verdict. Two of the five are photoemission values that their authors think 0.3 and 0.4 eV too small, and two more junctions were left out since laboratories disagree. Its mean error was 0.58 eV in a value, more than the measured values' mean size of 0.34 eV, and 0.43 eV in a change between two junctions, which beats predicting no change (0.73 eV) only through one of the five. Two barriers calculated as 1.1 eV were measured as 0.16 and 0.30 eV, and one calculated as −0.54 eV as 0.15 eV. HSE06, which hadn't been chosen beforehand, did better on the same five, with 0.37 eV in a value and 0.16 eV in a change. The barrier for electrons did worse than predicting no change, with a mean error of 1.2 eV on six junctions, whose values were derived from valence offsets and gaps, or from tunnelling fits that their authors call underestimates (Kim et al., 2017 and 2019; Cho et al., 2021). Alloys and the gaps are unchecked.", "properties": {"barrier for holes": {"bar": "missed, with too few cases, an error in a change of 0.43 eV, against a bar of 0.35 and 0.73 for predicting no change, and an error in a value of 0.58 eV, against a bar of 0.17", "least_change_taken_as_resolved": "0.75 eV"}}, "failed": {"barrier for electrons": "an error in a change of 0.83 eV, against a bar of 0.13 and 0.27 for predicting no change"}}, "warnings": "An alloy is one small ordered cell, the interfaces are undoped, and the atoms don't vibrate. Whether a layer could be grown, or would relax its strain, separate or take another structure, is untested. Each bulk layer keeps a centre of inversion, so a ferroelectric is calculated unpolarised. The superlattice's free planes can polarise. In five junctions with a titanate, barring their moves in the plane changed the r²SCAN line-up by up to 0.05 eV. Relaxed in the DFT code's r²SCAN, eleven alloys' lattice constants lay from 0.1% below to 0.8% above the interpolated ones, so an alloy's strains can be out by that much. Two B cations in equal amounts are in rock-salt order, whose gap may be far from a random alloy's. The layers share an AO plane at one interface and a BO₂ plane at the other, and the barriers are the mean of the two. Those planes leave no charge even where the cations' valences differ, so any electron gas is left out.", "definitions": "The barrier for electrons is the second layer's conduction edge less the first's, and that for holes is the first's valence edge less the second's. Of the four methods, the last is the result, and the only one that the check against measurements speaks of. The substrate only sets the lattice in the plane. Strain is positive under tension, against a lattice that in an alloy is interpolated linearly between calculated ones.", "barriers_from_the_first_layer_into_the_second_eV": {"r²SCAN": {"electrons": -3.031, "holes": -0.378}, "HSE06": {"electrons": -3.028, "holes": -0.441}, "dielectric-dependent hybrid": {"electrons": -3.258, "holes": -0.991}, "that hybrid with spin–orbit coupling": {"electrons": -3.273, "holes": -1.008}}, "calculated_alignment": "straddling (type I)", "layers": [{"material": "SrHf₀.₅Sn₀.₅O₃", "is_an_ordered_model_of_an_alloy": true, "strains_along_the_cell_vectors_in_the_plane_percent": [-2.57, -2.57], "principal_strains_in_the_plane_percent": [-2.57, -2.57], "strain_along_the_growth_percent": 2.58, "mean_bonds_A": {"Hf–O": 2.057, "Sn–O": 2.043}, "mean_B_O_B_angles_degrees": {"in the plane": 154.3, "across the plane": 179.9}, "electronic_permittivity_r2scan": 3.93, "share_of_exact_exchange": 0.254, "orbitals_of_the_edges_r2scan": {"valence": {"O 2p": 0.997}, "conduction": {"O 2s": 0.302, "O 2p": 0.103, "Hf 5s": 0.007, "Hf 6s": 0.093, "Sn 5s": 0.182, "Sr 4s": 0.016, "Sr 5s": 0.294}}, "gap_eV": {"r²SCAN": 5.272, "HSE06": 6.225, "dielectric-dependent hybrid": 7.007, "that hybrid with spin–orbit coupling": 7.012}, "structure_before_relaxing_A": {"symbols": ["O", "O", "O", "O", "O", "O", "O", "O", "O", "O", "O", "O", "Hf", "Sn", "Sn", "Hf", "Sr", "Sr", "Sr", "Sr"], "cell": [[5.603, 0.0, 0.0], [0.0, 5.603, 0.0], [0.0, 0.0, 8.26224]], "positions": [[1.260675, 1.540825, -0.206534], [4.062175, 1.260675, 0.206534], [1.540825, 4.342325, -0.206534], [4.342325, 4.062175, 0.206534], [0.28018, 0.0, 2.06556], [2.52132, 2.8015, 2.06556], [1.540825, 1.260675, 4.337654], [4.342325, 1.540825, 3.924586], [1.260675, 4.062175, 4.337654], [4.062175, 4.342325, 3.924586], [-0.28018, 0.0, 6.19668], [3.08168, 2.8015, 6.19668], [0.0, 0.0, 0.0], [2.8015, 2.8015, 0.0], [0.0, 0.0, 4.13112], [2.8015, 2.8015, 4.13112], [2.8015, 0.0, 2.06556], [0.0, 2.8015, 2.06556], [2.8015, 0.0, 6.19668], [0.0, 2.8015, 6.19668]]}, "structure_after_relaxing_A": {"symbols": ["O", "O", "O", "O", "O", "O", "O", "O", "O", "O", "O", "O", "Hf", "Sn", "Sn", "Hf", "Sr", "Sr", "Sr", "Sr"], "cell": [[5.603, 0.0, 0.0], [0.0, 5.603, 0.0], [6.1e-05, 0.000488, 8.34387]], "positions": [[1.088381, 1.728449, 8.344605], [3.875035, 1.088311, -0.001215], [1.728026, 4.515177, 8.345085], [4.51468, 3.87504, -0.000736], [-0.001447, 0.000499, 2.086638], [2.802977, 2.801245, 2.085296], [1.71321, 1.073784, 4.171199], [4.529496, 1.713433, 4.17315], [1.073565, 3.890055, 4.17072], [3.889851, 4.529705, 4.17267], [5.604507, -1.1e-05, 6.257231], [2.800084, 2.802244, 6.258573], [-0.0, 0.0, -0.0], [2.8015, 2.8015, 0.0], [3e-05, 0.000244, 4.171935], [2.80153, 2.801744, 4.171935], [2.801803, 0.000223, 2.085949], [-0.000273, 2.801521, 2.085986], [2.801257, 0.000265, 6.25792], [0.000334, 2.801968, 6.257884]]}}, {"material": "K₀.₅Ag₀.₅NbO₃", "is_an_ordered_model_of_an_alloy": true, "strains_along_the_cell_vectors_in_the_plane_percent": [0.0, 0.0], "principal_strains_in_the_plane_percent": [0.0, 0.0], "strain_along_the_growth_percent": 0.51, "mean_bonds_A": {"Nb–O": 1.986}, "mean_B_O_B_angles_degrees": {"in the plane": 175.0, "across the plane": 174.5}, "electronic_permittivity_r2scan": 6.21, "share_of_exact_exchange": 0.161, "orbitals_of_the_edges_r2scan": {"valence": {"O 2p": 0.817, "Ag 4d": 0.181}, "conduction": {"Nb 4d": 1.0}}, "gap_eV": {"r²SCAN": 1.863, "HSE06": 2.756, "dielectric-dependent hybrid": 2.758, "that hybrid with spin–orbit coupling": 2.731}, "structure_before_relaxing_A": {"symbols": ["O", "O", "O", "O", "O", "O", "O", "O", "O", "O", "O", "O", "Nb", "Nb", "Nb", "Nb", "K", "Ag", "K", "Ag"], "cell": [[5.603, 0.0, 0.0], [0.0, 5.603, 0.0], [0.0, 0.0, 7.924]], "positions": [[1.260675, 1.540825, -0.198096], [4.062175, 1.260675, 0.198096], [1.540825, 4.342325, -0.198096], [4.342325, 4.062175, 0.198096], [0.280156, 0.0, 1.981], [2.521344, 2.8015, 1.981], [1.260675, 1.540825, 4.160096], [4.062175, 1.260675, 3.763904], [1.540825, 4.342325, 4.160096], [4.342325, 4.062175, 3.763904], [-0.280156, 0.0, 5.943], [3.081656, 2.8015, 5.943], [0.0, 0.0, 0.0], [2.8015, 2.8015, 0.0], [0.0, 0.0, 3.962], [2.8015, 2.8015, 3.962], [2.8015, 0.0, 1.981], [0.0, 2.8015, 1.981], [2.8015, 0.0, 5.943], [0.0, 2.8015, 5.943]]}, "structure_after_relaxing_A": {"symbols": ["O", "O", "O", "O", "O", "O", "O", "O", "O", "O", "O", "O", "Nb", "Nb", "Nb", "Nb", "K", "Ag", "K", "Ag"], "cell": [[5.603, 0.0, 0.0], [0.0, 5.603, 0.0], [0.0, 0.0, 7.964309]], "positions": [[1.358058, 1.443508, 7.86889], [4.159883, 1.35847, 0.001757], [1.443117, 4.24453, 7.962552], [4.244942, 4.159492, 0.095419], [0.054377, 0.077967, 1.991077], [2.720238, 2.749438, 1.991077], [1.358058, 1.443508, 4.077573], [4.159883, 1.35847, 3.980398], [1.443117, 4.24453, 3.983911], [4.244942, 4.159492, 3.886736], [5.548623, -0.077967, 5.973231], [2.882762, 2.853562, 5.973231], [-0.0, -0.0, -0.0], [2.8015, 2.8015, -0.0], [-0.0, -0.0, 3.982154], [2.8015, 2.8015, 3.982154], [2.805236, -0.004388, 1.991077], [0.003071, 2.797601, 1.991077], [2.797764, 0.004388, 5.973231], [-0.003071, 2.805399, 5.973231]]}}], "superlattice": {"thicknesses_A": {"K₀.₅Ag₀.₅NbO₃": 21.9, "SrHf₀.₅Sn₀.₅O₃": 27.1}, "atoms_held": [1, 3, 6, 8, 11, 14, 17, 20, 23, 26, 29, 31, 34, 36, 39, 42, 45, 48, 51, 53, 56, 59, 63, 66, 70, 73, 76, 79, 82, 85, 89, 92, 95, 98, 102, 105, 108, 111, 115, 118], "structure_before_relaxing_A": {"symbols": ["O", "O", "O", "O", "O", "O", "O", "O", "O", "O", "O", "O", "O", "O", "O", "O", "O", "O", "O", "O", "O", "O", "O", "O", "O", "O", "O", "O", "O", "O", "O", "O", "O", "Nb", "Nb", "Nb", "Nb", "Nb", "Nb", "Nb", "Nb", "Nb", "Nb", "Nb", "K", "K", "K", "Ag", "Ag", "Ag", "K", "K", "Ag", "Ag", "Ag", "O", "O", "O", "O", "O", "O", "O", "O", "O", "O", "O", "O", "O", "O", "O", "O", "O", "O", "O", "O", "O", "O", "O", "O", "O", "O", "O", "O", "O", "O", "O", "O", "O", "O", "O", "O", "O", "O", "O", "Hf", "Hf", "Hf", "Sn", "Sn", "Sn", "Sn", "Sn", "Sn", "Sn", "Hf", "Hf", "Hf", "Sr", "Sr", "Sr", "Sr", "Sr", "Sr", "Sr", "Sr", "Sr", "Sr", "Sr", "Sr", "Sr"], "cell": [[5.603, 0.0, 0.0], [0.0, 5.603, 0.0], [0.000198, 0.001586, 49.019427]], "positions": [[1.358256, 1.445094, 48.924009], [1.358058, 1.443508, 7.86889], [1.358058, 1.443508, 15.833199], [4.159883, 1.35847, 7.966066], [4.159883, 1.35847, 15.930375], [1.443315, 4.246116, 49.017671], [1.443117, 4.24453, 7.962552], [1.443117, 4.24453, 15.926861], [4.244942, 4.159492, 8.059728], [4.244942, 4.159492, 16.024037], [0.054377, 0.077967, 1.991077], [0.054377, 0.077967, 9.955386], [0.054377, 0.077967, 17.919695], [2.720238, 2.749438, 1.991077], [2.720238, 2.749438, 9.955386], [2.720238, 2.749438, 17.919695], [1.358058, 1.443508, 4.077573], [1.358058, 1.443508, 12.041882], [1.358058, 1.443508, 20.006191], [4.159883, 1.35847, 3.980398], [4.159883, 1.35847, 11.944707], [4.159883, 1.35847, 19.909016], [1.443117, 4.24453, 3.983911], [1.443117, 4.24453, 11.94822], [1.443117, 4.24453, 19.912529], [4.244942, 4.159492, 3.886736], [4.244942, 4.159492, 11.851045], [4.244942, 4.159492, 19.815354], [5.548623, 5.525033, 5.973231], [5.548623, 5.525033, 13.93754], [2.882762, 2.853562, 5.973231], [2.882762, 2.853562, 13.93754], [2.882762, 2.853562, 21.901849], [-0.0, -0.0, 0.0], [5.603, 5.603, 7.964309], [5.603, 5.603, 15.928618], [2.8015, 2.8015, 7.964309], [2.8015, 2.8015, 15.928618], [5.603, 5.603, 3.982154], [5.603, 5.603, 11.946463], [5.603, 5.603, 19.910772], [2.8015, 2.8015, 3.982154], [2.8015, 2.8015, 11.946463], [2.8015, 2.8015, 19.910772], [2.805236, 5.598612, 1.991077], [2.805236, 5.598612, 9.955386], [2.805236, 5.598612, 17.919695], [0.003071, 2.797601, 1.991077], [0.003071, 2.797601, 9.955386], [0.003071, 2.797601, 17.919695], [2.797764, 0.004388, 5.973231], [2.797764, 0.004388, 13.93754], [5.599929, 2.805399, 5.973231], [5.599929, 2.805399, 13.93754], [5.599929, 2.805399, 21.901849], [1.088335, 1.728083, 23.988552], [1.088396, 1.728571, 32.332422], [1.088457, 1.729059, 40.676292], [3.87505, 1.088433, 23.986602], [3.875111, 1.088921, 32.330472], [3.875172, 1.089409, 40.674342], [3.875233, 1.089897, 49.018213], [1.72798, 4.514811, 23.989032], [1.728041, 4.515299, 32.332903], [1.728102, 4.515787, 40.676772], [4.514695, 3.875162, 23.987082], [4.514756, 3.87565, 32.330952], [4.514817, 3.876138, 40.674822], [4.514878, 3.876626, 49.018692], [5.601568, 5.603621, 26.074456], [5.601629, 5.604109, 34.418326], [5.60169, 0.001597, 42.762196], [2.802992, 2.801367, 26.073114], [2.803053, 2.801855, 34.416984], [2.803114, 2.802343, 42.760854], [1.713225, 1.073906, 28.159016], [1.713286, 1.074394, 36.502886], [1.713347, 1.074882, 44.846756], [4.529511, 1.713555, 28.160968], [4.529572, 1.714043, 36.504838], [4.529633, 1.714531, 44.848708], [1.07358, 3.890177, 28.158538], [1.073641, 3.890665, 36.502408], [1.073702, 3.891153, 44.846278], [3.889866, 4.529827, 28.160488], [3.889927, 4.530315, 36.504358], [3.889988, 4.530803, 44.848228], [0.001461, 5.602623, 21.901179], [0.001522, 5.603111, 30.245049], [0.001583, 5.603599, 38.588919], [0.001644, 5.604087, 46.932788], [2.800099, 2.802366, 30.24639], [2.80016, 2.802854, 38.59026], [2.800221, 2.803342, 46.934131], [5.603015, 5.603122, 23.987818], [5.603076, 5.60361, 32.331688], [5.603137, 5.604098, 40.675558], [2.801515, 2.801622, 23.987818], [2.801576, 2.80211, 32.331688], [2.801637, 2.802598, 40.675558], [2.8015, 2.8015, 0.0], [5.603045, 5.603366, 28.159753], [5.603106, 5.603854, 36.503623], [5.603167, 5.604342, 44.847492], [2.801545, 2.801866, 28.159753], [2.801606, 2.802354, 36.503623], [2.801667, 2.802842, 44.847492], [2.801818, 5.603345, 26.073767], [2.801879, 5.603833, 34.417636], [2.80194, 5.604321, 42.761506], [5.602742, 2.801643, 26.073804], [5.602803, 2.802131, 34.417674], [5.602864, 2.802619, 42.761544], [2.801211, 5.602899, 21.901868], [2.801272, 5.603387, 30.245738], [2.801333, 5.603875, 38.589608], [2.801394, 5.604363, 46.933478], [0.000349, 2.80209, 30.245702], [0.00041, 2.802578, 38.589572], [0.000471, 2.803066, 46.933442]]}, "structure_after_relaxing_A": {"symbols": ["O", "O", "O", "O", "O", "O", "O", "O", "O", "O", "O", "O", "O", "O", "O", "O", "O", "O", "O", "O", "O", "O", "O", "O", "O", "O", "O", "O", "O", "O", "O", "O", "O", "Nb", "Nb", "Nb", "Nb", "Nb", "Nb", "Nb", "Nb", "Nb", "Nb", "Nb", "K", "K", "K", "Ag", "Ag", "Ag", "K", "K", "Ag", "Ag", "Ag", "O", "O", "O", "O", "O", "O", "O", "O", "O", "O", "O", "O", "O", "O", "O", "O", "O", "O", "O", "O", "O", "O", "O", "O", "O", "O", "O", "O", "O", "O", "O", "O", "O", "O", "O", "O", "O", "O", "O", "Hf", "Hf", "Hf", "Sn", "Sn", "Sn", "Sn", "Sn", "Sn", "Sn", "Hf", "Hf", "Hf", "Sr", "Sr", "Sr", "Sr", "Sr", "Sr", "Sr", "Sr", "Sr", "Sr", "Sr", "Sr", "Sr"], "cell": [[5.603, 0.0, 0.0], [0.0, 5.603, 0.0], [0.000198, 0.001586, 49.019427]], "positions": [[1.255226, 1.493625, 48.735032], [1.358058, 1.443508, 7.86889], [1.288317, 1.500184, 15.77403], [4.159883, 1.35847, 7.966066], [4.087431, 1.323592, 15.93924], [1.566187, 4.383258, 48.858542], [1.443117, 4.24453, 7.962552], [1.433456, 4.277456, 15.938886], [4.244942, 4.159492, 8.059728], [4.234288, 4.150079, 16.063793], [0.091247, 0.158993, 1.960402], [0.054377, 0.077967, 9.955386], [0.095281, 0.181604, 17.921914], [2.636672, 2.717944, 2.019002], [2.720238, 2.749438, 9.955386], [2.627674, 2.71021, 17.930142], [1.277197, 1.528688, 4.146539], [1.358058, 1.443508, 12.041882], [1.322357, 1.501617, 20.161373], [4.105987, 1.330349, 3.967665], [4.159883, 1.35847, 11.944707], [4.048417, 1.195299, 19.967013], [1.50344, 4.340123, 3.978596], [1.443117, 4.24453, 11.94822], [1.620258, 4.386997, 19.963576], [4.291211, 4.141057, 3.843202], [4.244942, 4.159492, 11.851045], [4.402812, 4.007042, 19.637242], [5.534153, 5.521177, 5.967751], [5.548623, 5.525033, 13.93754], [2.903002, 2.866808, 5.975548], [2.882762, 2.853562, 13.93754], [3.043734, 2.967414, 21.861136], [0.022419, -0.016401, 0.009376], [5.603, 5.603, 7.964309], [5.706192, 5.61566, 15.927269], [2.8015, 2.8015, 7.964309], [2.905475, 2.790686, 15.937508], [5.619238, 5.482932, 3.994057], [5.603, 5.603, 11.946463], [5.483109, 5.552825, 19.910258], [2.78501, 2.680177, 3.96444], [2.8015, 2.8015, 11.946463], [2.691629, 2.813221, 19.935195], [2.840709, 5.539813, 1.967116], [2.805236, 5.598612, 9.955386], [2.812908, 5.58781, 17.899951], [-0.00236, 2.736019, 1.986011], [0.003071, 2.797601, 9.955386], [0.028892, 2.756967, 17.904332], [2.800389, -0.018253, 5.986078], [2.797764, 0.004388, 13.93754], [5.562904, 2.751797, 5.989334], [5.599929, 2.805399, 13.93754], [5.521706, 2.817445, 22.037773], [1.140529, 1.670171, 23.700771], [1.088396, 1.728571, 32.332422], [1.081174, 1.733767, 40.652783], [3.878196, 1.12017, 24.001571], [3.875111, 1.088921, 32.330472], [3.874167, 1.088713, 40.678916], [4.073562, 1.17502, 48.865517], [1.688959, 4.498141, 24.003992], [1.728041, 4.515299, 32.332903], [1.726318, 4.514135, 40.678642], [4.409202, 3.96992, 24.284065], [4.514756, 3.87565, 32.330952], [4.506438, 3.881798, 40.710035], [4.460192, 3.994591, 49.115254], [5.732742, 5.753498, 26.056744], [5.601629, 5.604109, 34.418326], [5.662145, 0.040544, 42.770029], [2.637954, 2.665434, 26.066543], [2.803053, 2.801855, 34.416984], [2.757709, 2.745717, 42.76902], [1.723569, 1.059742, 28.271244], [1.713286, 1.074394, 36.502886], [1.6952, 1.087058, 44.960387], [4.526902, 1.703001, 28.152538], [4.529572, 1.714043, 36.504838], [4.526818, 1.703882, 44.859204], [1.082392, 3.893873, 28.150653], [1.073641, 3.890665, 36.502408], [1.077282, 3.891065, 44.864126], [3.9224, 4.495518, 28.037023], [3.889927, 4.530315, 36.504358], [3.887369, 4.530835, 44.750509], [-0.148461, 5.373909, 21.859268], [-0.051467, 5.568445, 30.240569], [0.001583, 5.603599, 38.588919], [-0.110298, 5.47878, 46.957455], [2.831407, 2.84949, 30.240975], [2.80016, 2.802854, 38.59026], [2.927702, 2.900206, 46.936433], [5.572963, 5.596178, 23.984321], [5.603076, 5.60361, 32.331688], [5.604478, 5.607901, 40.679589], [2.791574, 2.81594, 23.979081], [2.801576, 2.80211, 32.331688], [2.796668, 2.799968, 40.679182], [2.815222, 2.777763, -0.011824], [5.615179, 5.605114, 28.149275], [5.603106, 5.603854, 36.503623], [5.597939, 5.595824, 44.859589], [2.794458, 2.782333, 28.147509], [2.801606, 2.802354, 36.503623], [2.808088, 2.805898, 44.85741], [2.794434, 5.596496, 26.056651], [2.801879, 5.603833, 34.417636], [2.780062, 5.622173, 42.761278], [5.622318, 2.779961, 26.083433], [5.602803, 2.802131, 34.417674], [5.603707, 2.801636, 42.771591], [2.695488, 5.67469, 21.980485], [2.833395, 5.569971, 30.245982], [2.801333, 5.603875, 38.589608], [2.816736, 5.588096, 46.939564], [0.002584, 2.797829, 30.238978], [0.00041, 2.802578, 38.589572], [-0.006319, 2.80454, 46.95896]]}}, "run_times": ["r²SCAN relaxation of a strained layer in the DFT code, 4 runs (20 atoms): 39 to 86 s each on 16 vCPUs (AMD EPYC, Intel Xeon).", "r²SCAN bands and permittivity of a strained layer in the DFT code, 2 runs (20 atoms): 101 to 160 s each on 16 vCPUs (AMD EPYC, Intel Xeon).", "r²SCAN, HSE06, dielectric-dependent hybrid and spin–orbit levels of a strained layer in the DFT code, 2 runs (20 atoms): 258 to 316 s each on 16 vCPUs (AMD EPYC, Intel Xeon).", "r²SCAN relaxation of the superlattice (120 atoms): 385 s on 16 vCPUs (AMD EPYC)."]}